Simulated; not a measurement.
{"film": "amorphous In–W oxide (In:W = 14:1)", "defect": "one H in an oxygen vacancy", "series": "Single H atoms in oxygen vacancies in amorphous In–W oxide (In:W = 14:1), from site to site", "method": "Plane-wave PAW DFT in our DFT code, at the one k-point (¼, ¼, ¼) and at the film's own fixed lattice. r²SCAN found the structures, with the middle of a smooth cutoff at 330 eV in the searches and then at 540 eV. HSE06, DD-PBE0 and HISS are single points at those structures, at 510 eV. DD-PBE0 has 1/ε∞ = 0.24 of exact exchange, by the film's calculated ε∞, and HISS is a double range-separated hybrid. An even number of electrons was relaxed without spin, and then tested for a lower magnetic state in r²SCAN, but in the hybrids' single points only at saddles with a narrow gap, and where W has about a fifth or more of r²SCAN's highest filled level. \"HSE06, relaxed\" is no single point, but has each structure converged again in HSE06. At each charge DFT relaxed starting structures about the site, and for a full shell that stayed there a learned potential proposed more. The lowest form at the site was taken, which needn't be the lowest in the cell. Where hops were searched, it then settled, step by step, into any lower minimum that it reaches with its electrons kept, either over less than 0.2 eV or, if that minimum is no hop away, by a way no higher than its lowest hop. Values are for the settled form unless they say otherwise. No search was made for single electrons on one or two W ions, which r²SCAN may not hold. Only forms with the H on metal were searched, and a hydroxyl beside trapped electrons may lie lower, as one did by 1.1 eV in r²SCAN in a cell of amorphous SnO₂. Further electrons count as the defect's if a metal within 4.2 Å of the H has a good share of them, so their trap may be a new bond beside it. Some starts at −1 moved metals, an O or the H by 1 to 3 Å to make room for one, and how fast such a form arises is unknown. The learned potential followed up only the first round of those starts, and only where that gave a new or lower form. A formation energy has the Fermi level at the conduction edge, counts O from ½O₂ and H from ½H₂ at rest, and has Kumagai and Oba's correction for a charge's images. A level (q/q′) is the Fermi level at which those charges tie. Levels are counted from the same method's conduction edge in the perfect cell, with its atoms at rest, so a negative one is in the gap and a positive one in the band. That edge is at Γ, from a 2×2×2 mesh. Electrons that spread over more than a quarter of the atoms are the band's, and give no value. Atoms' shares and charges, lengths and harmonic wavenumbers are r²SCAN's. A free energy adds the ideal gas and three modes for each atom that comes or goes, and no other change in the film's vibrations or edges. To see whether the glass itself had relaxed, each full shell's form was undone, with any missing O put back in the best of up to 25 holes. A form one hop away wasn't, and may include such a gain. It's the end of one of the lowest few hops, and others may end lower. A metal counts as bonded to O and to H within 2.65 and 2.45 Å for In and 2.55 and 2.25 Å for W. A bond to O is broken or made if it passes that by 0.15 Å on both sides. Coordinates are in Å from the O, the vacant site, the H or the middle of two H.", "film's_making": "The film is modelled by 6 cubic and periodic cells of 156 atoms, with no surface and no hydrogen of their own. They're fully oxidised (In at +3, W at +6), so no cation dopes them, and they have no carriers. A learned potential cooled each from a melt, at 30 K/ps from 1,900 to 700 K, at no pressure. Its cations began mixed at random, and cells so small can't show whether they would separate. 1 more of this film's cells was dropped for beginning to crystallise. r²SCAN relaxed the cells to zero pressure, though a cube keeps a shear stress, mostly of 1 to 2 GPa, and aged them: it put a vacancy (neutral, and +2) or a proton at each O, or a hydride beside each metal atom, relaxed, undid that and relaxed again, and kept forms that were over 0.04 eV lower with no O–O or metal–metal bond. A wider search can still find lower ones. A sputtered or ALD film isn't made so, and its structure may differ.", "known_errors": "A random sample of defects was repeated, across some tens of amorphous oxides of In or Sn with various other cations. At the same structures, 34 r²SCAN levels differed in VASP by 0.03 eV, and 70 formation energies by 0.05 (root mean squares; 2 and 4% of the gap). From each method's conduction edge, 136 levels lay on average 0.53 eV higher in r²SCAN than in the RPA with G₀W₀'s edge, and 0.38 higher in HSE06 (20 and 14% of G₀W₀'s gap). DD-PBE0's and HISS's differed from the RPA's by 2 and 4% of it (root mean squares), though their gaps are 19 and 23% wider. None of those was a one-electron level, or that of a hydroxyl's own search. The following tests are of the same methods in amorphous In–Ga–Zn oxides, and not in this film. At 34 sites r²SCAN's search was repeated with twice the effort and another seed. Of their 60 forms, 49 kept their energy within 0.05 eV. Seven came out lower, by up to 0.4 eV (about 30% of r²SCAN's gap), and four higher, by up to 0.75. Forms in five compositions were relaxed again in cells eight times as large, in r²SCAN at the lower cutoff and with no new search. Some bare vacancies then gave their electrons to the band, and fell by 0.4 to 1.5 eV (30% of r²SCAN's gap or more), so the small cell can hold forms that a film wouldn't. They were all three neutral ones whose filled level lay within 0.3 eV of the conduction edge, three of 13 from there to 0.7, and seven of nine at +1 within 0.6, but none of 13 deeper forms. With electrons kept at the defect, 39 levels moved by 0.05 eV (root mean square; 4% of that gap), and 81 formation energies by 0.06, but 20 others, in which more than five atoms move over 0.5 Å, by 0.18 (15%). Those tests were made before starts that rearrange the film were added at −1. With about twice the starts, that form's energy then stayed within 0.05 eV at 11 of 16 sites, fell at two, by up to 0.7 eV (about half of r²SCAN's gap), and rose at three, by up to 0.5. In cells eight times as large, 20 forms with two electrons trapped beside one H were relaxed again too. Five of the nine whose filled level lay over r²SCAN's conduction edge or within 0.3 eV of it gave them to the band, but none of 11 deeper ones. With their electrons kept, their levels moved by 0.05 eV (root mean square; 3% of r²SCAN's gap).", "lab_check": "Nothing that this method gives for defects in this film has been checked against measurements. Against six measured amorphous oxides with Sn or Mg, HSE06's gaps were on average 31% too narrow, and HISS's and DD-PBE0's 12 and 15% off (root mean squares). What follows is of the same method in oxides of In, Ga and Zn alone. We found no measured thermodynamic level or formation energy of this defect in an amorphous film, so those and their trends with composition are unchecked. In crystalline ZnO, r²SCAN makes H on an O site a shallow donor, as is observed. Five of hydrogen's harmonic wavenumbers in crystalline ZnO and In₂O₃ were 5.3% from measured ones in r²SCAN (root mean square, with the stretches' anharmonicity taken out), which just misses our bar of 5%. This defect's two were 8% low and 5% high. HSE06's gap of amorphous InGaZnO₄ is 21% under measured ones, and DD-PBE0's and HISS's are 8 to 9% over.", "cell": {"atoms": "In56 W4 O96", "side_Å": 12.61, "film's_density_g/cm³": 7.04}, "site": "cell 5, site 91 (In4), an O that was chosen at random, apart from its cell's others", "that_O_in_the_perfect_film": {"its_metals_(and_how_many_O_each_has)": "In at 2.10 Å (5 O), In at 2.16 Å (6 O), In at 2.20 Å (6 O), In at 2.63 Å (6 O)", "Bader_charge_e": -1.28, "electron's_potential_energy_over_the_mean_at_O_eV": 0.12, "atoms_within_3.5_Å_xyz": "O 0.00 0.00 0.00; In 0.65 0.12 -1.99; In -1.60 -1.34 0.57; In 1.50 -1.08 1.19; In -0.88 2.47 -0.08; O 0.89 2.12 -1.29; O -0.66 -1.22 2.48; O 0.02 -2.77 0.67; O 1.59 0.72 2.31; O -1.78 1.35 -1.96; O -1.88 -1.83 -1.55; In -0.39 0.78 3.06; O 2.90 -1.37 -0.39; O 0.84 -2.11 -2.37; O -3.28 -0.10 0.29; O -1.73 2.10 1.89"}, "cell's_gap_eV": {"r²SCAN": 1.16, "HSE06": 2.1, "DD-PBE0": 2.7, "HISS": 3.05, "HSE06, relaxed": 2.18}, "calculated_static_permittivity_in_the_correction": 18.3, "charges": [{"charge": "+1", "starting_structures": "28", "hydrogen_is": "H on metal", "hydrogen": [{"nearest_O_Å": 2.235, "its_metals": "In at 1.75 Å (5 O), In at 1.97 Å (5 O)", "Bader_charge_e": -0.4}], "has_settled_at_another_O_site": {"its_metals_(and_how_many_O_each_has)": "In at 2.09 Å (6 O), In at 2.14 Å (6 O), In at 2.36 Å (7 O), W at 2.37 Å (7 O), In at 2.52 Å (6 O)", "Bader_charge_e": -1.29, "electron's_potential_energy_over_the_mean_at_O_eV": 0.24}, "from_the_chosen_site_Å": 1.49, "film's_change": {"furthest_move": "O by 1.93 Å", "move_over_0.5_Å": "5 O", "bonds_broken": "5 In–O and 1 W–O", "bonds_made": "1 In–O"}, "atoms_within_3.5_Å_xyz": "H 0.00 0.00 0.00; In -0.83 0.48 -1.46; In 0.15 -0.90 1.75; O 1.73 -1.36 0.39; O -1.84 0.14 1.60; O -0.62 2.40 -0.60; In 2.22 -0.33 -1.41; O -0.55 -2.06 -1.71; O 2.48 1.40 -0.22; O 1.03 0.95 -2.60; In 1.15 2.69 0.58; O -1.46 -2.52 1.42; O 0.38 0.69 3.17", "H's_wavenumbers_cm⁻¹": [1829, 714, 574], "formation_energy_eV": {"r²SCAN": 2.5, "HSE06": 2.34, "DD-PBE0": 2.62, "HISS": 2.87}, "of_which_the_images'_correction_in_r²SCAN_eV": 0.03, "formation_energy_at_the_chosen_site,_before_it_settles_eV": {"r²SCAN": 2.64, "HSE06": 2.51, "DD-PBE0": 2.79, "HISS": 3.09}, "to_add_for_a_free_energy_eV": {"for its O, against 0.2 bar of O₂": {"100 °C": -0.38}, "for its H, against 0.05 bar of H₂": {"100 °C": 0.31}, "note": "Those two gases can't be in equilibrium together. In H₂, water sets a far lower potential for O, which wasn't calculated."}}, {"charge": "0", "starting_structures": "12, of which 7 gave electrons to the conduction band", "hydrogen_is": "H on metal", "hydrogen": [{"nearest_O_Å": 2.555, "its_metals": "In at 1.81 Å (4 O), In at 2.17 Å (4 O)", "Bader_charge_e": -0.43}], "trapped_electrons": {"of_the_highest_filled_level": "In with 4 O has 23% (and gains 0.47 e), In with 5 O has 11% (and gains 0.22 e)", "closest_of_those_metals": "In–In at 3.09 Å, against 3.49 in the perfect film"}, "from_the_chosen_site_Å": 0.44, "film's_change": {"furthest_move": "O by 1.15 Å", "move_over_0.5_Å": "4 O", "bonds_broken": "3 In–O", "bonds_made": "4 In–O"}, "trapped_electrons'_Kohn–Sham_level_eV": {"r²SCAN": -0.07, "HSE06": -0.56, "DD-PBE0": -1.15, "HISS": -1.16, "HSE06, relaxed": -0.62}, "formation_energy_eV": {"r²SCAN": 4.32, "HSE06": 4.15, "DD-PBE0": 4.15, "HISS": 4.48, "HSE06, relaxed": 4.15}}, {"charge": "−1", "starting_structures": "117, of which 77 gave electrons to the conduction band, 4 went to another place or bonding and 6 trapped their charge elsewhere in the film", "hydrogen_is": "H on metal", "hydrogen": [{"nearest_O_Å": 2.519, "its_metals": "In at 1.74 Å (4 O), In at 2.32 Å (5 O)", "Bader_charge_e": -0.41}], "trapped_electrons": {"of_the_highest_filled_level": "In with 4 O has 22% (and gains 0.71 e), In with 5 O has 14% (and gains 0.43 e)", "closest_of_those_metals": "In–In at 2.81 Å, against 3.49 in the perfect film"}, "from_the_chosen_site_Å": 0.7, "film's_change": {"furthest_move": "O by 1.38 Å", "move_over_0.5_Å": "4 O and 1 In", "bonds_broken": "3 In–O and 1 W–O", "bonds_made": "5 In–O"}, "atoms_within_3.5_Å_xyz": "H 0.00 0.00 0.00; In 0.14 0.54 -1.65; In 1.28 -0.79 1.77; In -2.17 -0.73 1.02; O -0.42 -2.15 1.23; O 0.16 2.50 -0.80; O 1.07 1.32 2.03; O 2.48 -1.09 0.04; O 0.40 -1.81 -2.04; O -2.31 -1.26 -1.10; In 0.19 -3.20 -0.42; In -1.07 1.06 2.88; In 1.93 2.76 0.39; O -2.39 1.82 -1.66", "H's_wavenumbers_cm⁻¹": [1693, 746, 546], "trapped_electrons'_Kohn–Sham_level_eV": {"r²SCAN": -0.22, "HSE06": -0.76, "DD-PBE0": -1.36, "HISS": -1.32, "HSE06, relaxed": -0.89}, "formation_energy_eV": {"r²SCAN": 4.51, "HSE06": 4.03, "DD-PBE0": 3.76, "HISS": 3.88, "HSE06, relaxed": 3.98}, "of_which_the_images'_correction_in_r²SCAN_eV": 0.04, "to_add_for_a_free_energy_eV": {"for its O, against 0.2 bar of O₂": {"100 °C": -0.38}, "for its H, against 0.05 bar of H₂": {"100 °C": 0.3}, "note": "Those two gases can't be in equilibrium together. In H₂, water sets a far lower potential for O, which wasn't calculated."}}], "level_(+1/−1)_from_the_conduction_edge_eV": {"r²SCAN": 1.0, "HSE06": 0.85, "DD-PBE0": 0.57, "HISS": 0.5}, "stable_charge_at_the_conduction_edge,_before_any_hop": {"r²SCAN": "+1", "HSE06": "+1", "DD-PBE0": "+1", "HISS": "+1"}, "those_methods_agree_on_it": true, "repeats": [{"method": "Exact exchange with RPA correlation in our DFT code, on r²SCAN's orbitals, with a screening cutoff of 200 eV and at the same k-point and structures. The program warns of so coarse a mesh, but in one InGaZnO₄ cell a 2×2×2 one moved a level and two barriers by under 0.01 eV (about 1% of a barrier). The gap and the edge are G₀W₀'s, on r²SCAN, with a 2×2×2 mesh and a screening cutoff of 100 eV, and the images' correction is r²SCAN's.", "cell's_gap_eV": 2.23, "level_(+1/−1)_from_the_conduction_edge_eV": 0.48}], "notes": ["At charge +1, relaxing in HSE06 led to another structure, with a move of 0.8 Å, so that has no value.", "At charge +1, it settled outside the places or the bonding that were searched, and the values are for where it went.", "At charge 0, in r²SCAN and HSE06, the highest filled level lies over the conduction edge or within 0.6 eV of it, so in a larger cell the band may take its electrons.", "At charge −1, in r²SCAN, the highest filled level lies over the conduction edge or within 0.3 eV of it, so in a larger cell the band may take its electrons."], "note_on_the_runs": "A run of rough relaxations has up to four, with the time of all and the steps of the longest.", "run_times": ["rough r²SCAN relaxations of a search, in our DFT code, 75 runs (156 atoms): 61 to 2,358 s each on 4 vCPUs (AMD EPYC, AMD EPYC 9755, Intel Xeon).", "relaxations with a learned potential, and not DFT, 2 runs (156 atoms): 9 to 10 s each on one shared H100.", "r²SCAN relaxation and single point, in our DFT code, 7 runs (156 atoms): 210 to 1,204 s each on 8 vCPUs (AMD EPYC, AMD EPYC 9755, Intel Xeon).", "single points in HSE06, DD-PBE0, HISS, with the search for lower states, in our DFT code, 7 runs (156 atoms): 43 to 141 s each on one H100.", "HSE06 relaxation and single point, in our DFT code, 7 runs (156 atoms): 23 to 71 s each on one H100.", "r²SCAN force constants by finite differences, in our DFT code, 3 runs (156 atoms): 169 to 380 s each on 8 vCPUs (AMD EPYC, AMD EPYC 9755, Intel Xeon).", "the molecule O₂ in each method, in our DFT code (2 atoms): 331 s on 8 vCPUs (AMD EPYC 9755).", "the molecule H₂ in each method, in our DFT code (2 atoms): 312 s on 8 vCPUs (Intel Xeon).", "single point with r²SCAN, then GW, in our DFT code (156 atoms): 52 s on one H100.", "single point with r²SCAN, then the RPA, in our DFT code, 2 runs (156 atoms): 90 s each on one H100.", "single points in r²SCAN, HSE06, DD-PBE0, HISS, with the search for lower states, in our DFT code (156 atoms): 158 s on one H100.", "single points in HSE06, with the search for lower states, in our DFT code (156 atoms): 36 s on one H100."]}